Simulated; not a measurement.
{"formula": "K4Pu3SbS8", "space_group": "R-3m", "property": "orbital make-up of the electronic states", "method": {"name": "r²SCAN+rVV10, with Löwdin's projections of the states", "program": "our DFT code", "known_error": "In our tests on 61 crystals, our DFT code and VASP agreed within 0.05 eV on a centre and 1 point on a share nine times in ten, but another choice of orbitals often changes a share by 10 to 60% of itself, and typically moves a centre by 0.1 eV, or by 0.3 for an early metal's d and 0.7 for a metal's p."}, "notes": ["Our DFT code projects the states on free atoms' orbitals, made orthogonal by Löwdin's method, and our own script averages over energy, so counts and shares are approximate.", "A shell's centre is the mean energy of the middle 80% of its filled states, over all its element's atoms, and its marks are the means around their 10% and 90% points. Its count includes its share of the bonds, so a formally empty shell has one too.", "Energies are from the valence-band top, and states are counted down to −12 eV, or −17 for K 3p, Pu 6d, Sb 5s, Sb 5p and S 3p. A shell may have gaps between its marks, so its centre is a mean and needn't be a level. Weight in a distant band can pull a mark far out, and the centre too.", "In reality the 5f states of Pu are much changed by spin–orbit coupling and by correlation, which are left out, so their figures are only a rough guide.", "The shares of the highest filled and the lowest empty state are means over any states that are degenerate with them. Those within 0.3 eV can differ, since a flatter band nearby can outweigh that state.", "The rest of the states lies in shells that aren't named, such as most elements' outer s, or in no orbital, as between the atoms. Most metals' empty p shells aren't projected on, so their neighbours' counts and shares take in part of that weight.", "The d shell of Pu is wide enough to take in part of the neighbours' states, so its weight in the filled states can be too high.", "These states are calculated without spin–orbit coupling, which would split Sb 5p.", "The remaining notes are on the crystal's structure and ground state.", "A partly filled 5f shell has several states in r²SCAN, and a calculation can end in one that is up to 0.1 eV per atom above the lowest, with another gap and another ranking of the magnetic orders.", "r²SCAN puts the filled 5f levels of plutonium too high and the empty ones too low, so the real gap may be much wider than r²SCAN's.", "With spin–orbit coupling a gap in r²SCAN+rVV10 is usually too narrow, so it needn't be nearer the real one than the gap without.", "r²SCAN+rVV10 can choose the wrong magnetic order, or give one to a crystal that really has none."], "caution": "The crystal's structure or ground state is in some doubt; see the notes after the results.", "values": {"filled_shells": {"K 3p": {"electrons_per_atom": 6.0, "centre_eV": -14.19, "lower_mark_eV": -14.4, "upper_mark_eV": -13.8}, "Pu 6d": {"electrons_per_atom": 2.0, "centre_eV": null, "lower_mark_eV": null, "upper_mark_eV": -2.1}, "Pu 5f": {"electrons_per_atom": 5.3, "centre_eV": -0.63, "lower_mark_eV": -2.1, "upper_mark_eV": -0.1}, "Sb 5s": {"electrons_per_atom": 1.9, "centre_eV": -8.22, "lower_mark_eV": -13.1, "upper_mark_eV": -1.3}, "Sb 5p": {"electrons_per_atom": 2.2, "centre_eV": null, "lower_mark_eV": null, "upper_mark_eV": -3.7}, "S 3p": {"electrons_per_atom": 4.8, "centre_eV": -2.88, "lower_mark_eV": -4.3, "upper_mark_eV": -1.9}}, "shares_within_0.3_eV_of_the_valence_band_top_percent": {"Pu 5f": 93, "S 3p": 5, "Pu 6d": 1, "the rest": 1}, "shares_within_0.3_eV_of_the_conduction_band_bottom_percent": {"Pu 5f": 86, "S 3p": 7, "Pu 6d": 4, "the rest": 3}, "shares_of_the_highest_filled_state_percent": {"Pu 5f": 98, "S 3p": 1}, "shares_of_the_lowest_empty_state_percent": {"Pu 5f": 87, "Pu 6d": 7, "S 3p": 3, "the rest": 3}, "other_spins_edge_below_the_valence_band_top_eV": 0.98, "other_spins_edge_above_the_conduction_band_bottom_eV": 0.57, "top_and_bottom_have_opposite_spins": false}, "structure": {"cell": {"a": 8.238, "c": 21.654}, "sites": [["K", "3a", 0, 0, 0], ["K", "9e", 0.5, 0, 0], ["Pu", "9d", 0.5, 0, 0.5], ["Sb", "3b", 0, 0, 0.5], ["S", "6c", 0, 0, 0.2358], ["S", "18h", 0.1678, 0.8322, 0.0982]], "relaxed_in": "r²SCAN+rVV10", "starting_structure": "a calculated one from the Alexandria database"}, "ground_state": {"method": "r²SCAN+rVV10", "program": "our DFT code", "energy_above_hull_meV_per_atom": 6, "magnetic_order": "ferromagnetic", "kind_of_order_is_decided_in_this_method": false}, "notes_on_the_results": {"notes": ["Part of Pu 6d lies far down, among the s bands, which pull its lower mark down to −12.8 eV, and can pull its centre too, which comes out at −5.16 eV, so neither is given as a value.", "Part of Sb 5p lies far down, among the s bands, which pull its lower mark down to −11.6 eV, and can pull its centre too, which comes out at −5.06 eV, so neither is given as a value.", "The highest energy at which K 3p holds most of the states is −13.99 eV, and the next band begins 0.20 eV above that.", "The remaining notes are on the crystal's structure and ground state.", "The ground state's moments on plutonium are the spins alone, without the orbital moments that spin–orbit coupling brings. The real moments on plutonium, and their order, may be quite different, or they may vanish.", "The magnetic order is undecided, since the lowest states are too close to rank with confidence."]}, "run_times": {"this_property": ["Our DFT code, r²SCAN+rVV10 single point with density of states (16 atoms, 5×5×5 k-mesh, 8×8×8 k-mesh for the density of states, spin-polarised): 88 s on 16 vCPUs (Intel Xeon)."]}}